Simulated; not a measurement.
{"formula": "Zr2RhGe2", "space_group": "C2/m", "property": "plasma frequency and Fermi velocity", "method": {"name": "r²SCAN", "program": "The DFT code and BoltzTraP2 26.3.1", "known_error": "In our tests on 28 metals, its plasma frequencies missed the measured ones by 13% in the median and were mostly too high, most of all in the magnets Fe and FeSn, at 1.7 and 2.6 times the measured."}, "notes": ["BoltzTraP2 interpolated the bands from 907 irreducible k-points. The sums over the Fermi surface are at 300 K, without spin–orbit coupling. The plasma frequency is Drude's, unscreened. All electrons are taken to have one mean free path λ, which isn't calculated. Correlations that make electrons heavier are left out."], "structure": {"cell": {"a": 10.248, "b": 4.044, "c": 9.667, "beta": 117.75}, "sites": [["Zr", "4i", 0.0039, 0, 0.1778], ["Zr", "4i", 0.1839, 0, 0.6033], ["Rh", "4i", 0.2822, 0, 0.1382], ["Ge", "4i", 0.3625, 0, 0.9288], ["Ge", "4i", 0.472, 0, 0.6188]], "relaxed_in": "r²SCAN", "starting_structure": "a calculated one, made by putting other elements into a structure from the Materials Project or the Crystallography Open Database and relaxing it with the learned potential PET-OMat"}, "values": {"plasma_frequency_eV": 2.84, "rms_fermi_velocity_1e5_m_per_s": 3.71, "resistivity_times_mean_free_path_1e-16_ohm_m2": 24.0, "lowest_plasma_frequency_eV": 2.52, "highest_plasma_frequency_eV": 3.33, "resistivity_times_mean_free_path_along_best_axis_1e-16_ohm_m2": 18.5, "resistivity_times_mean_free_path_along_worst_axis_1e-16_ohm_m2": 28.4}, "ground_state": {"method": "r²SCAN", "program": "dft", "energy_above_hull_meV_per_atom": 33, "magnetic_order": "none"}, "notes_on_the_results": {"notes": ["The plasma frequency is 3.33 eV at 7° from a, 2.60 along b and 2.52 at 7° from the normal to the ab plane, with a root mean square of 2.84. On their own k-mesh, these sums have 0.40 states per eV and atom at the Fermi level.", "The resistivity times λ is 18.5 × 10⁻¹⁶ Ω m² at 7° from a, 28.1 along b and 28.4 at 7° from the normal to the ab plane, with a harmonic mean of 24.0."]}, "run_times": {"this_property": ["r²SCAN single point with band energies, 5 runs (10 atoms, 288 k-points): from 12 s (bands at 134 k-points) to 30 s (bands at 907 k-points) on 16 vCPUs (AMD EPYC), summing to 1.8 min.", "BoltzTraP2, band interpolation and Boltzmann transport, 3 runs (10 atoms, 5 bands): from 3 s (134 irreducible k-points) to 6 s (907 irreducible k-points) on 4 vCPUs (AMD EPYC), summing to 13 s.", "Together these used 29 vCPU-minutes."]}}